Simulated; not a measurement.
{"formula": "NiGaCrO4", "space_group": "Imma", "property": "infrared spectrum", "method": {"name": "r²SCAN+U (U = 2.4 eV on Ni and 1 eV on Cr), from the harmonic vibrations at Γ and the Born charges, with those charges from Berry phases, and with the electronic permittivity in HSE06", "program": "dft", "known_error": "In our tests of r²SCAN on 200 measured infrared and Raman lines of 41 crystals, half of the frequencies were within 1.6% and nine in ten within 7%, soft ones worst, but no intensity was compared with a measurement; none of those tests was on a magnet."}, "notes": ["In our tests HSE06's electronic permittivity was 5% below the measured one in MnO, and 7 to 25% below PBEsol+U's in four oxides.", "By symmetry, the optical modes are 5Ag + 2B1g + 4B2g + 4B3g, seen in Raman spectra alone; 8B1u + 6B2u + 6B3u, seen in infrared spectra alone; and 4Au, seen in neither.", "Only a few kinds of bond are examined in naming a mode's motion, so it may also stretch others.", "The magnetic order has less symmetry than the atoms, and the modes are averaged over its domains, so any splitting that it causes is left out.", "The lines are at their harmonic, transverse frequencies. Stability away from Γ wasn't calculated. Intensities are areas, averaged over directions and for a mole of the formula as it's written. A relative one has the largest as 100, and is null where symmetry forbids the line. Brackets give the direction of the field that is absorbed. Only the main shares of the kinetic energy are given.", "The remaining notes are on the crystal's structure and ground state.", "In our tests on oxides, the gap in r²SCAN with a U missed measured ones by 0.5 eV on average, and was about as often too wide as too narrow.", "r²SCAN+U can choose the wrong magnetic order, or give one to a crystal that really has none."], "caution": "The crystal's structure or ground state is in some doubt; see the notes after the results.", "structure": {"cell": {"a": 5.81, "b": 5.868, "c": 8.302}, "sites": [["Ni", "4c", 0.25, 0.25, 0.25], ["Ga", "4e", 0, 0.25, 0.6323], ["Cr", "4a", 0, 0, 0], ["O", "8h", 0, 0.0069, 0.2386], ["O", "8i", 0.2362, 0.25, -0.0003]], "relaxed_in": "r²SCAN+U (U = 2.4 eV on Ni and 1 eV on Cr)", "starting_structure": "a calculated one from the Alexandria database"}, "values": {"infrared_active_lines": 20, "strongest_line_cm-1": 488, "its_intensity_km_per_mol": 934, "total_intensity_km_per_mol": 4354, "highest_polar_longitudinal_frequency_cm-1": 751, "lines": [{"frequency_cm-1": 175, "symmetry": "B3u (∥ a)", "relative_intensity": 0, "raman_active": false, "kinetic_energy": "Ni 72%"}, {"frequency_cm-1": 186, "symmetry": "B3u (∥ a)", "relative_intensity": 5, "raman_active": false, "kinetic_energy": "Ni 53%, Ga 33%"}, {"frequency_cm-1": 189, "symmetry": "Au", "relative_intensity": null, "raman_active": false, "kinetic_energy": "Ni 67%, Cr 20%"}, {"frequency_cm-1": 194, "symmetry": "B1u (∥ c)", "relative_intensity": 3, "raman_active": false, "kinetic_energy": "Ga 37%, Ni 30%, Cr 18%"}, {"frequency_cm-1": 202, "symmetry": "B2u (∥ b)", "relative_intensity": 0, "raman_active": false, "kinetic_energy": "Cr 46%, Ni 20%, Ga 18%"}, {"frequency_cm-1": 205, "symmetry": "B3g", "relative_intensity": null, "raman_active": true, "kinetic_energy": "Ga 84%, O 16%"}, {"frequency_cm-1": 209, "symmetry": "Ag", "relative_intensity": null, "raman_active": true, "kinetic_energy": "Ga 84%, O 16%"}, {"frequency_cm-1": 209, "symmetry": "B2u (∥ b)", "relative_intensity": 2, "raman_active": false, "kinetic_energy": "Cr 48%, Ga 19%, O 18%"}, {"frequency_cm-1": 212, "symmetry": "B2g", "relative_intensity": null, "raman_active": true, "kinetic_energy": "Ga 88%"}, {"frequency_cm-1": 250, "symmetry": "B1u (∥ c)", "relative_intensity": 0, "raman_active": false, "kinetic_energy": "Ni 77%, Cr 18%"}, {"frequency_cm-1": 280, "symmetry": "Au", "relative_intensity": null, "raman_active": false, "kinetic_energy": "Cr 70%, Ni 26%"}, {"frequency_cm-1": 345, "symmetry": "B1g", "relative_intensity": null, "raman_active": true, "kinetic_energy": "O 100%"}, {"frequency_cm-1": 350, "symmetry": "B2g", "relative_intensity": null, "raman_active": true, "kinetic_energy": "O 98%"}, {"frequency_cm-1": 351, "symmetry": "B3u (∥ a)", "relative_intensity": 13, "raman_active": false, "kinetic_energy": "Cr 30%, Ni 27%, Ga 27%"}, {"frequency_cm-1": 355, "symmetry": "B2u (∥ b)", "relative_intensity": 4, "raman_active": false, "kinetic_energy": "Ni 38%, Cr 24%, Ga 22%"}, {"frequency_cm-1": 366, "symmetry": "B1u (∥ c)", "relative_intensity": 12, "raman_active": false, "kinetic_energy": "Ni 58%, Cr 20%"}, {"frequency_cm-1": 385, "symmetry": "Ag", "relative_intensity": null, "raman_active": true, "kinetic_energy": "O 95%"}, {"frequency_cm-1": 386, "symmetry": "B1u (∥ c)", "relative_intensity": 2, "raman_active": false, "kinetic_energy": "Cr 67%, Ga 16%"}, {"frequency_cm-1": 410, "symmetry": "B3g", "relative_intensity": null, "raman_active": true, "kinetic_energy": "O 98%"}, {"frequency_cm-1": 427, "symmetry": "B3u (∥ a)", "relative_intensity": 34, "raman_active": false, "kinetic_energy": "O 81%, Ni 19%"}, {"frequency_cm-1": 429, "symmetry": "B1g", "relative_intensity": null, "raman_active": true, "kinetic_energy": "O 100%"}, {"frequency_cm-1": 438, "symmetry": "Au", "relative_intensity": null, "raman_active": false, "kinetic_energy": "O 86%"}, {"frequency_cm-1": 444, "symmetry": "B3u (∥ a)", "relative_intensity": 23, "raman_active": false, "kinetic_energy": "O 69%, Cr 24%"}, {"frequency_cm-1": 458, "symmetry": "B2u (∥ b)", "relative_intensity": 20, "raman_active": false, "kinetic_energy": "O 78%, Cr 22%"}, {"frequency_cm-1": 462, "symmetry": "B1u (∥ c)", "relative_intensity": 63, "raman_active": false, "kinetic_energy": "O 61%, Cr 37%"}, {"frequency_cm-1": 488, "symmetry": "B2u (∥ b)", "relative_intensity": 100, "raman_active": false, "kinetic_energy": "O 60%, Cr 34%"}, {"frequency_cm-1": 495, "symmetry": "Au", "relative_intensity": null, "raman_active": false, "kinetic_energy": "O 98%"}, {"frequency_cm-1": 501, "symmetry": "B2g", "relative_intensity": null, "raman_active": true, "kinetic_energy": "O 95%"}, {"frequency_cm-1": 504, "symmetry": "B1u (∥ c)", "relative_intensity": 30, "raman_active": false, "kinetic_energy": "O 90%"}, {"frequency_cm-1": 519, "symmetry": "Ag", "relative_intensity": null, "raman_active": true, "kinetic_energy": "O 94%"}, {"frequency_cm-1": 526, "symmetry": "B3g", "relative_intensity": null, "raman_active": true, "kinetic_energy": "O 91%"}, {"frequency_cm-1": 601, "symmetry": "B2g", "relative_intensity": null, "raman_active": true, "kinetic_energy": "O 95%", "motion": "stretches Ga–O"}, {"frequency_cm-1": 604, "symmetry": "B3u (∥ a)", "relative_intensity": 70, "raman_active": false, "kinetic_energy": "O 84%", "motion": "stretches Ga–O"}, {"frequency_cm-1": 609, "symmetry": "B1u (∥ c)", "relative_intensity": 44, "raman_active": false, "kinetic_energy": "O 87%", "motion": "stretches Ga–O"}, {"frequency_cm-1": 626, "symmetry": "Ag", "relative_intensity": null, "raman_active": true, "kinetic_energy": "O 95%", "motion": "stretches Ga–O"}, {"frequency_cm-1": 628, "symmetry": "B2u (∥ b)", "relative_intensity": 33, "raman_active": false, "kinetic_energy": "O 88%", "motion": "stretches Ga–O"}, {"frequency_cm-1": 652, "symmetry": "B3g", "relative_intensity": null, "raman_active": true, "kinetic_energy": "O 94%", "motion": "stretches Ga–O"}, {"frequency_cm-1": 694, "symmetry": "B1u (∥ c)", "relative_intensity": 9, "raman_active": false, "kinetic_energy": "O 96%", "motion": "stretches Ga–O"}, {"frequency_cm-1": 727, "symmetry": "Ag", "relative_intensity": null, "raman_active": true, "kinetic_energy": "O 100%", "motion": "stretches Ga–O"}]}, "ground_state": {"method": "r²SCAN+U", "program": "dft", "energy_above_hull_meV_per_atom": 5, "magnetic_order": "antiferromagnetic"}, "notes_on_the_results": {"notes": ["The Born charges, as means over directions and each element's atoms, are 1.95 for Ni, 3.17 for Ga, 3.09 for Cr and −2.05 for O. A line's dipole needn't follow from the mean Born charges, since their principal values run from −2.58 to −1.60 for O.", "The remaining notes are on the crystal's structure and ground state.", "The crystal lies 5 meV per atom above another structure of this formula, one from OQMD in space group P4_122."]}, "run_times": {"this_property": ["r²SCAN+U finite-difference Γ-point phonons with their ground state (28 atoms, 72 k-points, spin-polarised): 16 min on 16 vCPUs (Intel Xeon).", "r²SCAN+U single point with Berry-phase polarisation, 26 runs (28 atoms, 100 k-points, spin-polarised): 28 s to 3.0 min each on 16 vCPUs, summing to 35 min.", "HSE06 single point (28 atoms, 3×3×3 k-mesh, spin-polarised): 61 s on 16 vCPUs (Intel Xeon).", "HSE06 DFPT permittivity and Born charges with their ground state (28 atoms, 3×3×3 k-mesh, further k-points of its own for the field's response, spin-polarised): 6.4 min on 32 vCPUs (Intel Xeon).", "Together these used 17 vCPU-hours."]}}